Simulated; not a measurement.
{"formula": "BaCaTe2", "space_group": "C2/m", "property": "orbital make-up of the electronic states", "method": {"name": "r²SCAN+rVV10, with Löwdin's projections of the states", "program": "our DFT code", "known_error": "In our tests on 61 crystals, our DFT code and VASP agreed within 0.05 eV on a centre and 1 point on a share nine times in ten, but another choice of orbitals often changes a share by 10 to 60% of itself, and typically moves a centre by 0.1 eV, or by 0.3 for an early metal's d and 0.7 for a metal's p."}, "notes": ["Our DFT code projects the states on free atoms' orbitals, made orthogonal by Löwdin's method, and our own script averages over energy, so counts and shares are approximate.", "A shell's centre is the mean energy of the middle 80% of its filled states, over all its element's atoms, and its marks are the means around their 10% and 90% points. Its count includes its share of the bonds, so a formally empty shell has one too.", "Energies are from the valence-band top, and states are counted down to −17 eV. A shell may have gaps between its marks, so its centre is a mean and needn't be a level. Weight in a distant band can pull a mark far out, and the centre too.", "The shares of the highest filled and the lowest empty state are means over any states that are degenerate with them. Those within 0.3 eV can differ, since a flatter band nearby can outweigh that state.", "The rest of the states lies in shells that aren't named, such as most elements' outer s, or in no orbital, as between the atoms. Most metals' empty p shells aren't projected on, so their neighbours' counts and shares take in part of that weight.", "The empty d shells of Ba and Ca are projected on for the shares, and not for the counts.", "The d shells of Ba and Ca are wide enough to take in part of the neighbours' states, so their weight in the filled states can be too high.", "These states are calculated without spin–orbit coupling, which would split Ba 5p and Te 5p.", "The remaining notes are on the crystal's structure and ground state.", "The gap in r²SCAN+rVV10 is typically 20 to 30% too narrow, by our tests.", "With spin–orbit coupling a gap in r²SCAN+rVV10 is usually too narrow, so it needn't be nearer the real one than the gap without."], "caution": "The crystal's structure or ground state is in some doubt; see the notes after the results.", "values": {"filled_shells": {"Ba 5p": {"electrons_per_atom": 6.0, "centre_eV": -12.64, "lower_mark_eV": -12.8, "upper_mark_eV": -11.9}, "Te 5s": {"electrons_per_atom": 1.9, "centre_eV": -9.66, "lower_mark_eV": -10.4, "upper_mark_eV": -9.4}, "Te 5p": {"electrons_per_atom": 5.4, "centre_eV": -1.31, "lower_mark_eV": -2.3, "upper_mark_eV": -0.6}}, "shares_within_0.3_eV_of_the_valence_band_top_percent": {"Te 5p": 92, "Ba 5d": 4, "Ca 3d": 2, "the rest": 2}, "shares_within_0.3_eV_of_the_conduction_band_bottom_percent": {"Ba 5d": 62, "Ca 3d": 31, "Te 5p": 3, "the rest": 5}, "shares_of_the_highest_filled_state_percent": {"Te 5p": 97, "the rest": 2}, "shares_of_the_lowest_empty_state_percent": {"Ba 5d": 66, "Ca 3d": 30, "the rest": 4}}, "structure": {"cell": {"a": 15.675, "b": 4.723, "c": 8.223, "beta": 100.07}, "sites": [["Ba", "4i", 0.1308, 0, 0.3733], ["Ca", "4i", 0.3792, 0, 0.1235], ["Te", "2a", 0, 0, 0], ["Te", "2d", 0, 0.5, 0.5], ["Te", "4i", 0.2417, 0, 0.7777]], "relaxed_in": "r²SCAN+rVV10", "starting_structure": "a calculated one from the Alexandria database"}, "ground_state": {"method": "r²SCAN+rVV10", "program": "our DFT code", "energy_above_hull_meV_per_atom": 45, "magnetic_order": "none"}, "notes_on_the_results": {"notes": ["The highest energy at which Ba 5p holds most of the states is −12.43 eV, and the next band begins 2.15 eV above that.", "The remaining notes are on the crystal's structure and ground state.", "Another structure of this formula, one from Alexandria in space group R-3m, lies 20 meV per atom below the crystal."]}, "run_times": {"this_property": ["Our DFT code, r²SCAN+rVV10 single point with density of states, 2 runs (8 atoms, 108 k-points, 1,008-point k-mesh for the density of states): 55 to 69 s each on 16 vCPUs (Intel Xeon).", "Of these, the runs added for the analysis of the shells (methods run: r²SCAN+rVV10) used 15 vCPU-minutes.", "Of these, the runs added for the analysis of the band edges (methods run: r²SCAN+rVV10) used 18 vCPU-minutes.", "A calculation may also rest on runs that weren't added for it."]}}